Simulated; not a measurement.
{"material": "amorphous SiO₂/largely crystalline HfO₂ with an oxide layer of 75% V and 25% Tc", "family": "dipole layers between amorphous silica and largely crystalline hafnia", "design": {"dopant": "Tc", "codopant": "V", "share": 75}, "added_cations_1e14_per_cm2": {"Tc": 1.81, "V": 5.44}, "method": "Learned potentials made this structure. NEP89 quenched the two films, and PET-MAD relaxed them, and then, with every mass set to 25 u, melted the middle of the stack at 5000 K, held it at 3200 K for 4.5 ps, cooled it to 1400 K in 9 ps and then to 100 K, and relaxed it. r²SCAN at 500 eV (PAW, Γ point, dipole correction) then relaxed it for up to 12 steps, towards 0.12 eV/Å. Atoms tagged 0 stayed where the potentials put them, and those tagged 2 moved as one body. The undoped stacks' and crystalline oxides' values were calculated beforehand in the DFT code, with the same PAW files. A threshold shift is the vacuum step of a blank, which is the same stack with a layer of HfO₂, less this stack's. In trials with Tc alone, no chain of bonds joined the silica to the hafnia in 8 of 11 cells. The shift of such a cell is that of two separate faces with the oxide between them, and not of a bonded gate stack.", "check_against_measurements": "This method missed its check: for six elements, differences between mean shifts were 0.32 V off, where 0.25 was allowed and predicting no change gives 0.44. That supports a large change's direction, and not its size. The other quantities are unchecked. No measured shift was compared for Tc. No measured shift was compared for V.", "limits": "There is no silicon channel, gate metal or fixed charge, and the layer was put at the interface by hand. The potentials have no explicit long-range electrostatics. PET-MAD's energies favour large dipoles more than r²SCAN's do, so it probably exaggerates differences between layers. The slab's free faces can set its gap. The melt's height is fixed by an assumed volume for each oxide, which the added thickness mostly repeats.", "note": "This is one small glass. Its step scatters from glass to glass by 0.6 to 1.2 V, depending on the layer, so only the mean of many is a prediction. A state's shares are as the DFT code divides it among the atoms, and another division would give other shares.", "zero_of_the_shifts": "The blank only adds HfO₂ to HfO₂, which should shift nothing, yet its vacuum step lies 0.26 ± 0.05 V from that of the stack with no layer, for an unknown cause. So the zero of these shifts is unsure by about that much, and those from the blank were mostly more negative than the measured ones. This layer's mean shift is negative from the blank and positive from the stack with no layer, so the calculation doesn't show which way it moves a threshold.", "r2SCAN": {"vacuum_step_hafnia_less_silica_eV": -0.316, "slab_gap_eV": 0.332, "highest_filled_state_shares": {"Si": 0.0, "O": 0.96, "Hf": 0.04, "V": 0.0, "Tc": 0.0}, "lowest_empty_state_shares": {"Si": 0.0, "O": 0.45, "Hf": 0.04, "V": 0.0, "Tc": 0.5}, "threshold_shift_V": -0.535, "largest_force_left_eV_per_angstrom": 0.149, "dopants": {"Tc": {"effective_coordination_number": 4.34, "oxygen_bond_angstrom": 1.757, "share_of_its_oxygens_on_Si": 0.0, "share_of_its_oxygens_on_Hf": 0.89}, "V": {"effective_coordination_number": 3.72, "oxygen_bond_angstrom": 1.718, "share_of_its_oxygens_on_Si": 0.18, "share_of_its_oxygens_on_Hf": 0.59}}, "Si_O_Si_bridges": 45, "oxygens_on_one_Si": 6, "O_O_bonds": 0}, "structure_from_the_learned_potentials": {"cell_angstrom": [10.5, 10.5, 31.0], "elements": "Si O Si O O O O O O Si O O O O Si Si O Si O Si O O O O Si O Si Si O O Si O O Si Si Si O O O Si O Si O O O Si Si Si Si O O O O O O O O O O O Si Si O O Si O O Si O O O O O O O Hf Hf O O Hf O O O Hf O O Hf O Hf O O Hf O Hf O O Hf Hf O O Hf O O Hf O O O O Hf Hf Hf O O O O O Hf O Hf O O O O O O O O Hf Hf O O O Hf Hf Hf O O O O O O Hf Hf O V O O V O O V O V O Tc O O O O Tc O O O O O O V O O O O O V O", "tags": "000101000011010100011110011110011111011001010010000110010001110111100011112121111121212121212111112212112121222211122122222112111221221212221222111111111111111111111111111111", "positions_angstrom": [[9.522, 5.212, 6.621], [1.116, 10.161, 7.832], [8.882, 2.516, 6.614], [2.118, 9.778, 11.903], [2.77, 6.05, 5.788], [8.155, 2.837, 12.89], [8.828, 3.955, 5.837], [6.67, 3.954, 9.187], [2.35, 8.626, 5.906], [1.227, 9.735, 6.242], [0.259, 7.984, 12.555], [9.621, 5.661, 12.994], [7.623, 1.512, 6.347], [4.595, 8.138, 10.405], [9.323, 7.994, 6.561], [3.332, 4.419, 9.374], [2.025, 3.406, 5.526], [4.542, 7.228, 9.072], [2.175, 1.933, 7.577], [2.988, 0.456, 11.223], [8.82, 1.411, 10.708], [0.764, 1.818, 9.704], [2.448, 1.905, 11.707], [5.944, 7.46, 8.253], [6.15, 8.318, 6.873], [4.703, 8.944, 12.957], [9.432, 7.084, 12.223], [10.148, 8.034, 9.648], [2.861, 0.306, 9.612], [8.635, 5.38, 7.989], [1.447, 2.0, 6.12], [6.984, 10.128, 10.694], [4.549, 0.421, 11.501], [6.755, 7.028, 13.526], [9.033, 2.822, 11.514], [1.342, 2.778, 10.914], [1.71, 0.561, 5.399], [4.23, 3.109, 9.644], [5.532, 6.662, 12.495], [3.375, 7.465, 6.357], [9.518, 6.581, 5.778], [6.114, 0.678, 11.568], [7.717, 8.217, 6.453], [4.216, 5.741, 9.692], [3.365, 7.484, 7.982], [2.111, 4.739, 6.502], [1.613, 8.252, 11.691], [8.258, 4.146, 8.964], [6.875, 0.624, 7.513], [3.033, 4.495, 7.798], [9.944, 7.774, 8.067], [6.356, 8.03, 14.801], [0.102, 3.01, 11.903], [5.924, 9.937, 6.965], [8.842, 2.826, 8.212], [9.587, 9.479, 10.14], [4.935, 7.755, 5.902], [0.576, 4.932, 7.001], [10.242, 9.147, 5.872], [1.208, 7.999, 10.118], [8.392, 0.032, 9.974], [5.769, 2.703, 9.577], [5.98, 1.523, 8.506], [9.376, 6.942, 10.592], [4.408, 7.723, 11.983], [8.809, 4.073, 10.481], [8.029, 7.725, 12.755], [1.67, 0.915, 8.729], [10.326, 1.927, 6.242], [8.086, 10.448, 8.358], [2.0, 4.145, 10.286], [2.841, 7.269, 12.12], [8.411, 0.584, 21.978], [5.206, 8.676, 21.057], [1.439, 4.613, 25.597], [3.267, 3.357, 18.212], [8.444, 6.058, 24.067], [10.196, 3.749, 14.853], [9.631, 7.585, 19.22], [6.269, 7.942, 16.963], [6.92, 5.314, 20.412], [3.111, 10.037, 19.676], [6.687, 2.222, 23.591], [10.206, 0.326, 21.218], [1.432, 2.169, 25.534], [4.512, 7.992, 18.145], [3.187, 3.465, 25.173], [3.055, 7.351, 20.192], [6.689, 3.472, 25.177], [4.932, 2.304, 18.926], [4.942, 9.863, 25.593], [3.161, 1.909, 21.428], [10.186, 7.465, 23.576], [3.23, 5.278, 21.076], [1.502, 0.85, 21.936], [1.798, 3.672, 21.663], [5.557, 0.957, 17.502], [6.598, 0.258, 21.01], [6.692, 10.192, 23.78], [8.444, 9.87, 25.591], [8.566, 2.124, 18.73], [3.192, 4.936, 23.781], [6.33, 5.947, 16.704], [6.66, 6.99, 21.334], [10.188, 10.191, 23.77], [1.838, 4.653, 19.27], [3.186, 2.215, 23.585], [6.899, 7.551, 18.994], [4.942, 0.806, 24.071], [10.192, 8.718, 25.159], [1.439, 0.803, 24.058], [10.18, 2.219, 23.58], [2.378, 2.236, 19.605], [1.544, 6.224, 21.935], [8.496, 6.495, 21.996], [8.44, 2.177, 25.543], [4.942, 6.054, 24.07], [5.892, 10.221, 19.139], [3.193, 8.717, 25.163], [6.702, 7.47, 23.585], [3.195, 7.463, 23.581], [3.194, 10.188, 23.773], [4.936, 4.615, 25.601], [4.396, 3.564, 21.471], [9.012, 10.477, 19.334], [1.441, 7.422, 25.529], [10.206, 2.178, 20.114], [10.331, 7.038, 21.453], [5.898, 3.723, 20.103], [8.451, 7.426, 25.542], [6.691, 4.942, 23.788], [4.878, 0.841, 21.836], [8.44, 0.81, 24.065], [1.441, 6.049, 24.063], [5.314, 10.033, 14.448], [4.934, 2.172, 25.547], [1.946, 3.729, 16.618], [4.947, 7.422, 25.54], [8.441, 4.62, 25.598], [10.19, 4.936, 23.777], [9.232, 6.1, 15.636], [6.697, 8.72, 25.169], [10.187, 3.466, 25.169], [1.442, 9.863, 25.584], [7.452, 1.939, 14.37], [7.491, 1.213, 17.451], [0.168, 8.932, 21.108], [0.509, 2.981, 16.138], [8.627, 1.045, 14.871], [8.014, 8.94, 17.313], [8.903, 5.052, 14.505], [6.268, 2.196, 11.024], [6.565, 4.264, 16.724], [3.478, 1.416, 17.06], [8.372, 8.692, 19.078], [10.163, 4.931, 20.541], [7.272, 3.797, 18.252], [7.18, 2.084, 20.279], [0.956, 1.373, 15.652], [4.07, 8.658, 19.703], [3.441, 0.179, 14.59], [5.316, 9.668, 16.459], [7.231, 5.578, 14.04], [4.864, 6.166, 21.907], [9.989, 2.93, 17.5], [7.701, 8.88, 20.842], [0.746, 3.706, 20.285], [7.607, 3.575, 15.446], [6.591, 0.596, 13.118], [2.118, 9.574, 16.699], [5.997, 1.39, 15.317], [5.056, 3.599, 16.712], [2.467, 0.452, 15.994], [4.305, 4.826, 19.264]]}, "structure_after_r2SCAN": {"cell_angstrom": [10.5, 10.5, 31.0], "elements": "Si O Si O O O O O O Si O O O O Si Si O Si O Si O O O O Si O Si Si O O Si O O Si Si Si O O O Si O Si O O O Si Si Si Si O O O O O O O O O O O Si Si O O Si O O Si O O O O O O O Hf Hf O O Hf O O O Hf O O Hf O Hf O O Hf O Hf O O Hf Hf O O Hf O O Hf O O O O Hf Hf Hf O O O O O Hf O Hf O O O O O O O O Hf Hf O O O Hf Hf Hf O O O O O O Hf Hf O V O O V O O V O V O Tc O O O O Tc O O O O O O V O O O O O V O", "tags": "000101000011010100011110011110011111011001010010000110010001110111100011112121111121212121212111112212112121222211122122222112111221221212221222111111111111111111111111111111", "positions_angstrom": [[9.522, 5.212, 6.621], [1.116, 10.161, 7.832], [8.882, 2.516, 6.614], [2.145, 9.757, 11.923], [2.77, 6.05, 5.788], [8.222, 2.787, 12.875], [8.828, 3.955, 5.837], [6.67, 3.954, 9.187], [2.35, 8.626, 5.906], [1.227, 9.735, 6.242], [0.326, 7.913, 12.571], [9.749, 5.564, 12.992], [7.623, 1.512, 6.347], [4.639, 8.112, 10.419], [9.323, 7.994, 6.561], [3.344, 4.415, 9.369], [2.025, 3.406, 5.526], [4.542, 7.228, 9.072], [2.175, 1.933, 7.577], [3.005, 0.436, 11.231], [8.844, 1.382, 10.688], [0.777, 1.824, 9.706], [2.466, 1.887, 11.713], [5.944, 7.46, 8.253], [6.15, 8.318, 6.873], [4.91, 8.886, 12.932], [9.522, 6.987, 12.226], [10.182, 8.008, 9.652], [2.859, 0.302, 9.621], [8.635, 5.38, 7.989], [1.447, 2.0, 6.12], [6.998, 10.105, 10.695], [4.56, 0.385, 11.526], [6.838, 6.836, 13.519], [9.074, 2.789, 11.481], [1.373, 2.772, 10.914], [1.71, 0.561, 5.399], [4.24, 3.105, 9.644], [5.576, 6.545, 12.505], [3.375, 7.465, 6.357], [9.518, 6.581, 5.778], [6.125, 0.647, 11.573], [7.717, 8.217, 6.453], [4.22, 5.74, 9.689], [3.365, 7.484, 7.982], [2.111, 4.739, 6.502], [1.67, 8.222, 11.702], [8.258, 4.146, 8.964], [6.875, 0.624, 7.513], [3.033, 4.495, 7.798], [9.944, 7.774, 8.067], [6.454, 7.822, 14.813], [0.129, 2.99, 11.898], [5.924, 9.937, 6.965], [8.842, 2.826, 8.212], [9.589, 9.438, 10.148], [4.935, 7.755, 5.902], [0.576, 4.932, 7.001], [10.242, 9.147, 5.872], [1.247, 7.99, 10.128], [8.404, 0.0, 9.967], [5.777, 2.696, 9.583], [5.98, 1.523, 8.506], [9.454, 6.882, 10.593], [4.502, 7.668, 11.993], [8.818, 4.052, 10.48], [8.097, 7.573, 12.758], [1.67, 0.915, 8.729], [10.326, 1.927, 6.242], [8.086, 10.448, 8.358], [2.021, 4.143, 10.295], [2.918, 7.273, 12.151], [8.736, 0.243, 21.959], [5.239, 8.209, 20.816], [1.726, 4.223, 25.586], [3.594, 3.08, 18.244], [8.731, 5.668, 24.056], [10.465, 3.692, 14.916], [9.69, 7.321, 19.334], [6.394, 7.69, 16.996], [7.238, 5.068, 20.392], [3.213, 9.666, 19.665], [6.974, 1.833, 23.58], [10.547, -0.033, 21.246], [1.719, 1.78, 25.524], [4.58, 7.697, 18.062], [3.475, 3.076, 25.163], [2.934, 6.906, 20.066], [6.976, 3.082, 25.167], [5.3, 2.023, 18.986], [5.229, 9.474, 25.583], [3.472, 1.534, 21.435], [10.473, 7.075, 23.565], [3.451, 4.907, 21.143], [1.833, 0.471, 21.928], [2.039, 3.279, 21.689], [6.004, 0.77, 17.53], [6.958, 0.086, 20.991], [6.979, 9.802, 23.77], [8.732, 9.48, 25.581], [8.894, 2.158, 18.773], [3.479, 4.546, 23.771], [6.448, 5.722, 16.642], [6.897, 6.696, 21.347], [10.476, 9.802, 23.759], [2.161, 4.33, 19.328], [3.474, 1.825, 23.575], [7.001, 7.302, 18.98], [5.229, 0.417, 24.061], [10.479, 8.329, 25.149], [1.727, 0.414, 24.048], [10.468, 1.829, 23.569], [2.698, 1.929, 19.606], [1.777, 5.819, 21.944], [8.756, 6.198, 21.979], [8.727, 1.787, 25.532], [5.229, 5.665, 24.059], [6.551, 10.019, 19.085], [3.48, 8.328, 25.153], [6.989, 7.081, 23.574], [3.483, 7.074, 23.57], [3.481, 9.798, 23.762], [5.223, 4.226, 25.591], [4.652, 3.22, 21.515], [9.302, 10.06, 19.397], [1.728, 7.032, 25.518], [10.53, 1.778, 20.062], [10.578, 6.682, 21.429], [6.165, 3.494, 20.198], [8.739, 7.037, 25.531], [6.978, 4.553, 23.777], [5.175, 0.445, 21.785], [8.727, 0.421, 24.054], [1.728, 5.66, 24.052], [5.528, 9.869, 14.498], [5.222, 1.783, 25.536], [2.314, 3.617, 16.626], [5.234, 7.033, 25.529], [8.728, 4.231, 25.588], [10.478, 4.547, 23.767], [9.292, 5.951, 15.634], [6.984, 8.33, 25.159], [10.474, 3.077, 25.159], [1.73, 9.474, 25.574], [7.675, 1.794, 14.331], [7.968, 1.119, 17.501], [0.465, 8.576, 21.115], [0.829, 2.941, 16.197], [8.916, 0.917, 14.682], [8.25, 8.584, 17.297], [9.058, 4.893, 14.49], [6.278, 2.165, 11.023], [6.821, 4.069, 16.729], [3.82, 1.17, 17.137], [8.475, 8.492, 19.061], [10.403, 4.495, 20.492], [7.563, 3.701, 18.256], [7.558, 1.937, 20.332], [1.218, 1.288, 15.818], [3.991, 8.176, 19.637], [3.662, -0.022, 14.69], [5.611, 9.492, 16.529], [7.357, 5.384, 13.988], [5.122, 5.816, 21.875], [10.374, 2.986, 17.611], [7.82, 8.593, 20.863], [1.058, 3.323, 20.274], [7.855, 3.4, 15.437], [6.646, 0.566, 13.115], [2.312, 9.431, 16.813], [6.331, 1.169, 15.4], [5.37, 3.294, 16.773], [2.71, 0.295, 16.107], [4.607, 4.537, 19.312]]}, "run_times": ["melt and quench of 2 cells with the learned potential PET-MAD, 64 runs (174 atoms): 2,580 to 5,944 s each on 4 vCPUs (AMD EPYC, Intel Xeon).", "r²SCAN relaxation, 127 runs (174 atoms): 127 to 1,290 s each on 16 vCPUs (AMD EPYC, Intel Xeon).", "HSE06 single point, 4 runs (174 atoms): 1,443 to 2,003 s each on 16 vCPUs (Intel Xeon)."]}